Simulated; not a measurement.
{"formula": "ZrV", "space_group": "P4/nmm", "property": "magnetic ground state among collinear orders", "method": {"name": "r²SCAN", "program": "dft", "known_error": "On metals of V to Ni other than oxides and halides in our tests, it told rightly whether a magnet has a net moment or is an antiferromagnet in 82 of 96, made strong magnets' net moments 14% too large on average, and gave moments to 13 of 22 that have no magnetic order. Its competing phases and elements may have used any of our builds. Put on one zero, their energies agreed within 0.13 meV per atom in nine of ten, but about one magnetic run in fifty ended in another state."}, "notes": ["The moments are spins alone, and a site's is that within a sphere whose radius is about 0.4 of its atom's shortest bond.", "Plain r²SCAN's moments in the antiferromagnetic metals that we tested were about right where the measured ones are large, but 1 to 2 μB too high where those are about 2 μB or less. Plain r²SCAN also gives moments, small or large, to many metals that have no magnetic order.", "r²SCAN's large moments on V made several metals' volumes over 5% too large in our tests."], "caution": "Some of these results are doubtful; see the notes after them.", "values": {"magnetic_order": "antiferromagnetic", "kind_of_order_is_decided_in_this_method": true, "net_moment_μB_per_formula_unit": 0.0, "site_moments_μB": {"Zr": [0.04, -0.04], "V": [1.88, -1.88]}, "list_of_orders": [{"order": "the ground state's order (spins opposed in all of the V–V pairs at 2.66 Å, none at 3.34 Å and all at 6.12 Å)", "energy_meV_per_magnetic_atom": -192}, {"order": "spins opposed in all of the V–V pairs at 2.66 Å, none at 3.34 Å and none at 6.12 Å", "energy_meV_per_magnetic_atom": -172}, {"order": "spins opposed in half of the V–V pairs at 2.66 Å, all at 3.34 Å and half at 6.12 Å", "energy_meV_per_magnetic_atom": -88}, {"order": "spins opposed in half of the V–V pairs at 2.66 Å, half at 3.34 Å and half at 6.12 Å (1.5 μB on V)", "energy_meV_per_magnetic_atom": -57}, {"order": "parallel spins (0.7 μB on V)", "energy_meV_per_magnetic_atom": 0}]}, "structure": {"origin_choice": 2, "cell": {"a": 3.341, "c": 6.873}, "sites": [["Zr", "2c", 0.25, 0.25, 0.1541], ["V", "2c", 0.25, 0.25, 0.5894]], "relaxed_in": "r²SCAN", "starting_structure": "a calculated one from the Open Quantum Materials Database"}, "ground_state": {"method": "r²SCAN", "program": "dft", "energy_above_hull_meV_per_atom": 70}, "notes_on_the_results": {"notes": ["By their coarse meshes of k-points, the list's energies can be several meV off.", "Spins are opposed in all of the V–V pairs at 2.66 Å and in none at 3.34 Å. The spins form alternating (100) layers, 1.7 Å apart.", "This is the lowest state found from 16 collinear starts. The list's distances and energies, per V, are from rougher runs with fewer k-points, on one structure close to the final one. With the two compared states relaxed and with the full k-points, this state lies 73 meV per V below the state without moments. The list leaves out further states, from −0.3 up."]}}